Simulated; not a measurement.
{"formula": "La3Pt4", "space_group": "R-3", "property": "surface energy and work function", "of": {"face": "(1 0 -1 1)", "terminations": ["La, with Pt at 0.18 Å and Pt at 0.48 Å beneath it as cut", "La, with Pt at 0.32 Å beneath it as cut"]}, "method": {"name": "r²SCAN on a slab", "program": "dft", "known_error": "In our r²SCAN tests, work functions were 0.2 eV too low on average and up to 0.7 (37 faces of 16 crystals), and five elements' mean surface energies within 21% of measurement; compounds' are untested."}, "notes": ["The surface stress is rough: in our test on one face of a metal, it went from 0.8 to 1.9 N/m with the mesh and the thickness.", "The slab's two sides differ, so its energy and stress are their means, and any pair of numbers is in the order of the terminations.", "The slab is bare and stoichiometric. A learned potential (PET-OMat) chose its cut and starting positions, from which r²SCAN relaxed it, with its middle held. A reconstruction may have been missed, and no other thickness was tried.", "The values leave out spin–orbit coupling."], "structure": {"cell": {"a": 13.935, "c": 5.828}, "sites": [["La", "18f", 0.0419, 0.2085, 0.2413], ["Pt", "3a", 0, 0, 0], ["Pt", "3b", 0, 0, 0.5], ["Pt", "18f", 0.0545, 0.4452, 0.3876]], "relaxed_in": "r²SCAN", "starting_structure": "a calculated one from the Materials Project", "slab": {"atoms": 28, "thickness_A": 10.5, "surface_cell": {"a": 8.28, "b": 8.28, "gamma": 114.7}}}, "values": {"mean_surface_energy_J_per_m2": 1.17, "work_function_eV": [2.84, 2.9], "mean_tensile_surface_stress_averaged_over_directions_N_per_m": 1.1, "outer_atoms_move_out_from_slab_middle_A": [{"La": -0.01}, {"La": -0.14}]}, "ground_state": {"method": "r²SCAN", "program": "dft", "energy_above_hull_meV_per_atom": 0, "magnetic_order": "none"}, "notes_on_the_results": {"notes": ["The cut breaks 24.1 La–Pt (2.93 to 3.42 Å), 4.8 La–La (3.64 to 3.87 Å) and 4.8 Pt–Pt (2.91 to 3.04 Å) bonds per nm², for the two new faces together.", "Another cut of this face gives 1.16 J/m².", "Another cut of this face gives 1.16 J/m², as the mean of its two sides."]}, "run_times": {"this_property": ["The learned potential PET-OMat, first guess at the structure, which DFT may not use (14 atoms): 7 s on 4 vCPUs (AMD EPYC).", "The learned potential PET-OMat, screening and relaxations of candidate slabs, 3 runs (at most 112 atoms): from 70 s (1 face) to 4.6 min (13 faces) on 16 vCPUs (AMD EPYC), summing to 7.0 min.", "r²SCAN relaxation in a fixed cell, 6 runs (cell with vacuum): from 62 s (28 atoms, 35 k-points, 6 steps) to 3.5 min (56 atoms, 15 k-points, 5 steps) on 16 vCPUs (AMD EPYC), summing to 11 min.", "r²SCAN single point, 10 runs: from 60 s (28 atoms, 70 k-points, cell with vacuum) to 2.5 min (56 atoms, 28 k-points, cell with vacuum) on 16 vCPUs (AMD EPYC), summing to 16 min.", "Together these used 9.0 vCPU-hours.", "These runs were for 6 cuts of its faces together."]}}